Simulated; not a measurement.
{"formula": "Sc4Ni2IrCu", "space_group": "R-3m", "property": "surface energy and work function", "of": {"face": "(1 0 -1 1)", "terminations": ["Cu, with Sc at 0.48 Å beneath it as cut", "Sc, with Ni at 0.47 Å, Sc at 0.96 Å and Ir at 1.44 Å beneath it as cut"]}, "method": {"name": "r²SCAN on a slab", "program": "dft", "known_error": "In our r²SCAN tests, work functions were 0.2 eV too low on average and up to 0.7 (37 faces of 16 crystals), and five elements' mean surface energies within 21% of measurement; compounds' are untested."}, "notes": ["The slab has no spin, so any moment that Ni would take up at the face is left out.", "The surface stress is rough: in our test on one face of a metal, it went from 0.8 to 1.9 N/m with the mesh and the thickness.", "The cut breaks 17.7 Sc–Ni (2.75 to 2.76 Å), 14.8 Sc–Sc (3.18 to 3.21 Å), 11.8 Sc–Cu (2.77 to 2.78 Å), 8.9 Ni–Cu (3.21 Å), 5.9 Ni–Ir (3.17 Å) and 5.9 Sc–Ir (2.76 Å) bonds per nm², for the two new faces together.", "The slab's two sides differ, so its energy and stress are their means, and any pair of numbers is in the order of the terminations.", "The slab is bare and stoichiometric. A learned potential (PET-OMat) chose its cut and starting positions, from which r²SCAN relaxed it, with its middle held. A reconstruction may have been missed, and no other thickness was tried.", "The values leave out spin–orbit coupling."], "structure": {"cell": {"a": 4.504, "c": 22.176}, "sites": [["Sc", "6c", 0, 0, 0.1241], ["Sc", "6c", 0, 0, 0.3747], ["Ni", "6c", 0, 0, 0.2516], ["Ir", "3a", 0, 0, 0], ["Cu", "3b", 0, 0, 0.5]], "relaxed_in": "r²SCAN", "starting_structure": "a calculated one from the Alexandria database", "slab": {"atoms": 24, "thickness_A": 11.5, "surface_cell": {"a": 4.5, "b": 7.84, "gamma": 106.7}}}, "values": {"mean_surface_energy_J_per_m2": 1.72, "work_function_eV": [3.53, 3.0], "mean_tensile_surface_stress_averaged_over_directions_N_per_m": 1.4, "outer_atoms_move_out_from_slab_middle_A": [{"Cu": -0.17}, {"Sc": -0.06}]}, "ground_state": {"method": "r²SCAN", "program": "dft", "energy_above_hull_meV_per_atom": 2, "magnetic_order": "none"}, "notes_on_the_results": {"notes": ["Another cut of this face gives 1.71 J/m²."]}, "run_times": {"this_property": ["The learned potential PET-OMat, first guess at the structure, which DFT may not use (8 atoms): 8 s on 4 vCPUs (Intel Xeon).", "The learned potential PET-OMat, screening and relaxations of candidate slabs, 3 runs (at most 112 atoms): from 25 s (1 face) to 2.3 min (15 faces) on 16 vCPUs (Intel Xeon), summing to 3.3 min.", "r²SCAN relaxation in a fixed cell, 5 runs (cell with vacuum): from 9 s (16 atoms, 64 k-points, 5 steps) to 79 s (40 atoms, 25 k-points, 5 steps) on 16 vCPUs, summing to 3.7 min.", "r²SCAN single point, 6 runs: from 35 s (16 atoms, 756 k-points) to 2.1 min (48 atoms, 48 k-points, cell with vacuum) on 16 vCPUs, summing to 5.9 min.", "r²SCAN single point, 4 runs: from 60 s (16 atoms, 144 k-points, cell with vacuum) to 2.6 min (8 atoms, 1,428 k-points) on 4 vCPUs (Intel Xeon), summing to 7.7 min.", "Together these used 4.0 vCPU-hours.", "These runs were for 5 cuts of its faces together."]}}